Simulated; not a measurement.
{"formula": "BaO", "space_group": "Fm-3m", "property": "thermal expansion", "method": {"name": "the quasi-harmonic approximation to first order (Grüneisen's relation), by finite displacements in r²SCAN", "program": "The DFT code for the forces and stresses, with our own scripts for the phonons and their sums", "known_error": "In our test of r²SCAN on 31 insulators without moments, mostly simple and all bonded in three dimensions, the mean coefficient near 300 K was typically 9% from the measured one, and nine in ten were within 20%."}, "notes": ["The phonons are frozen waves at 5 special wavevectors, in supercells of up to 8 atoms, with the crystal pulled and pushed by up to 0.8%.", "The modes and the stiffness are kept as at 0 K, so above 300 K a real crystal's coefficient usually rises further than these do.", "The full quasi-harmonic approximation, which lets the crystal soften as it swells, tends to overshoot in insulators. Here the full approximation takes each frequency as a straight line in the strain. In our test on seven cubic crystals, a fifth to a third of its rise over the first-order value came from that simplification.", "In our test, a finer set of wavevectors typically moved the Grüneisen parameter of a group of modes by under 0.1, but by up to 0.4, and its mean frequency by up to 6%.", "The listed modes are at the volume of 0 K, and their Grüneisen parameters are for pressure from all sides. A single mode's is less sure than a group's, above all at a low frequency.", "Left out are defects, melting and other changes of phase, and any anharmonicity beyond the modes' shift with strain.", "A mean coefficient is over the directions, and at one temperature unless a range is named. The bulk moduli are Reuss's bound. Those at 0 and 300 K are the static lattice's at those temperatures' volumes, so they have only the softening that comes from swelling. The modes are grouped by frequency, and their Grüneisen parameters are weighted by heat capacity. Those, the thermal pressures and any compliances are at the volume of 0 K with zero-point motion, and the mean coefficient is the thermal pressure over three times the modulus there.", "Wavevectors q are in the reciprocal axes of the conventional cell.", "The remaining notes are on the crystal's structure and ground state.", "The gap in r²SCAN is typically 20 to 30% too narrow, by our tests."], "caution": "Some of these results are doubtful; see the notes after them.", "structure": {"cell": {"a": 5.544}, "sites": [["Ba", "4a", 0, 0, 0], ["O", "4b", 0.5, 0.5, 0.5]], "relaxed_in": "r²SCAN", "starting_structure": "a measured one from the Crystallography Open Database"}, "values": {"mean_linear_expansion_at_300_K_1e-6_per_K": 15.2, "mean_linear_expansion_by_temperature_1e-6_per_K": {"100 K": 11.2, "200 K": 14.4, "300 K": 15.2, "400 K": 15.5, "500 K": 15.7, "700 K": 15.8, "1000 K": 15.9, "1300 K": null}, "mean_linear_expansion_from_300_to_1000_K_1e-6_per_K": 15.7, "fully_quasi_harmonic_expansion_at_300_K_1e-6_per_K": 16.7, "mean_gruneisen_parameter_at_300_K": 1.86, "mean_frequency_by_half_of_the_modes_cm-1": {"lower": 91, "upper": 225}, "gruneisen_parameter_by_half_of_the_modes": {"lower": 2.0, "upper": 1.7}, "part_of_mean_expansion_by_half_of_the_modes_1e-6_per_K": {"lower": 8.7, "upper": 6.5}, "thermal_pressure_at_300_K_MPa_per_K": 3.4, "zero_point_swelling_percent_of_volume": 0.5, "volume_at_300_K_Å3_per_atom": 21.62, "density_at_300_K_g_per_cm3": 5.89, "static_bulk_modulus_GPa": 76, "bulk_modulus_at_0_K_GPa": 74, "bulk_modulus_at_300_K_GPa": 72, "heat_capacity_at_constant_pressure_at_300_K_J_per_K_mol_atoms": 24.1, "specific_heat_at_300_K_J_per_g_K": 0.314, "calculated_wavevectors": [{"at": "q = (1/4, 1/4, 1/4)", "percent_of_zone": 12.5, "modes_as_cm-1_and_gruneisen_parameter": [[46, 3.0], [46, 3.0], [109, 1.0], [168, 2.9], [168, 2.9], [394, 1.08]]}, {"at": "q = (1/2, 0, 0)", "percent_of_zone": 12.5, "modes_as_cm-1_and_gruneisen_parameter": [[60, 0.0], [60, 0.0], [107, 2.6], [132, 3.9], [132, 3.9], [341, 0.88]]}, {"at": "q = (3/4, 1/4, 1/4)", "percent_of_zone": 37.5, "modes_as_cm-1_and_gruneisen_parameter": [[72, 1.6], [90, 2.1], [134, 1.7], [176, 2.45], [192, 1.49], [305, 1.04]]}, {"at": "q = (1/2, 1/2, 0)", "percent_of_zone": 25.0, "modes_as_cm-1_and_gruneisen_parameter": [[59, 2.8], [91, 1.7], [131, 1.4], [167, 2.0], [202, 2.24], [351, 1.08]]}, {"at": "W", "percent_of_zone": 12.5, "modes_as_cm-1_and_gruneisen_parameter": [[95, 1.4], [110, 2.8], [110, 2.8], [172, 0.57], [172, 0.57], [261, 1.55]]}]}, "measured": ["The measured bulk modulus is 75.4 GPa (quoted by Toher et al., arXiv:1611.05714, 2016).", "The measured heat capacity is 23.65 J/(K·mol of atoms), at 298.15 K (quoted by the CRC Handbook of Chemistry and Physics, 2000).", "Measured: Grüneisen parameter 1.631 (rock salt, 298 K).", "Measured: Grüneisen parameter 1.56.", "Measured: Grüneisen parameter 1.555 (rock salt, 280 K).", "Measured: bulk modulus 66.2 GPa (halite, 298 K, isothermal, K' fixed at 5.7).", "Measured: bulk modulus 66.2 GPa (halite, isothermal).", "Measured: density 6.09 g/cm³ (halite, calculated from molar volume).", "Measured: density 5.992 g/cm³ (rock salt, 298 K, X-ray density).", "Measured: density 5.992 g/cm³.", "Measured: heat capacity 47.28 J/(mol K) (rock salt, 298 K).", "Measured: heat capacity 47.45 J/(mol K) (298 K).", "Measured: heat capacity 47.3 J/(mol K), or 23.6 J/(K·mol of atoms) (298.15 K).", "Measured: linear thermal expansion coefficient 12.8 10⁻⁶/K.", "Measured: linear thermal expansion coefficient 12.8 10⁻⁶/K (NaCl type, mean coefficient on heating, labelled alpha-1000)."], "ground_state": {"method": "r²SCAN", "program": "dft", "energy_above_hull_meV_per_atom": 0, "magnetic_order": "none"}, "notes_on_the_results": {"notes": ["The wavevectors were chosen by the learned potentials PET-OMAD and PET-MAD, which give 19.1 and 13.0 × 10⁻⁶/K for the mean coefficient, on structures that the potentials relaxed and DFT didn't. In our tests such a set typically missed a denser one's mean coefficient by 1%, and one time in ten by 4%.", "By 1300 K its mean length has changed by over 1.7%, beyond which this first-order theory isn't trusted. At face value, and if the crystal stays solid, its mean coefficient is 15.9 × 10⁻⁶/K at 1300 K, which isn't counted as a result.", "Modes with a negative Grüneisen parameter cancel under 1% of what the rest adds to the mean coefficient.", "In DFT the crystal has no imaginary mode at the wavevectors that were calculated for these numbers, near the volume that zero-point motion gives it. It is stable throughout the zone in the learned potentials PET-OMAD, PET-MAD and PET-OMat, on structures that the potentials relaxed and DFT didn't.", "A separate calculation of its harmonic spectrum, by frozen waves, found no imaginary mode at its own wavevectors."]}, "run_times": {"this_property": ["The learned potential PET-OMAD, relaxation, and quasi-harmonic phonons in supercells (2-atom unit cell): 25 s on 4 vCPUs (AMD EPYC).", "The learned potential PET-MAD, relaxation, and quasi-harmonic phonons in supercells (2-atom unit cell): 30 s on 4 vCPUs (AMD EPYC).", "The learned potential PET-OMat, relaxation, and quasi-harmonic phonons in supercells (2-atom unit cell): 26 s on 4 vCPUs (AMD EPYC).", "r²SCAN single point, 18 runs: from 4 s (2 atoms, 8×8×8 k-mesh) to 20 s (8 atoms, 128 k-points) on 4 vCPUs (AMD EPYC), summing to 3.8 min.", "Together these used 21 vCPU-minutes."]}}